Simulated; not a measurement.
{"formula": "Hg2Co2O2(SO4)2·H2O", "space_group": "Pbcm", "property": "electric field gradients and quadrupole couplings", "method": {"name": "r²SCAN+U (U = 2.3 eV on Co)", "program": "dft", "known_error": "These runs use the DFT code's usual PAW data, as the ground state did."}, "notes": ["The gradients are for atoms at rest. Vzz is the tensor's principal value of largest size. A coupling is the size of eQVzz/h, for the isotope's tabulated quadrupole moment Q (Stone, IAEA, INDC(NDS)-0833, 2021). A site's number counts its element's sites in the structure's order.", "Spin–orbit coupling is left out, which can move the gradients at and beside Hg. In our tests it moved some heavy elements' by next to nothing, and Bi's in Bi₂Se₃ by over half.", "The gradients are those of the magnetic state, whose order, uneven filling of the orbitals or slight distortion can give a site a gradient or an asymmetry that the structure's symmetry forbids. Where it makes a site's atoms differ, the largest is given. An NQR line leaves out the hyperfine field of that order, which would split it.", "Our tests had no ²H. Where water or a CH₃, NH₃ or NH₄ group turns, a measured coupling is an average, and can be far smaller.", "The remaining notes are on the crystal's structure and ground state.", "In our tests on oxides, the gap in r²SCAN with a U missed measured ones by 0.5 eV on average, and was about as often too wide as too narrow.", "r²SCAN+U can choose the wrong magnetic order, or give one to a crystal that really has none."], "caution": "Some of these results are doubtful; see the notes after them.", "values": {"sites": {"Hg1": {"Vzz_1e21_V_per_m2": -60.0, "asymmetry": 0.0, "Vzz_axis": "towards a neighbouring O", "isotope": "201Hg", "quadrupole_coupling_size_MHz": 561, "highest_NQR_line_MHz": 281}, "Hg2": {"Vzz_1e21_V_per_m2": -52.0, "asymmetry": 0.07, "Vzz_axis": "along b (towards a neighbouring O)", "isotope": "201Hg", "quadrupole_coupling_size_MHz": 486, "highest_NQR_line_MHz": 243}, "Co": {"Vzz_1e21_V_per_m2": 9.49, "asymmetry": 0.54, "isotope": "59Co", "quadrupole_coupling_size_MHz": 96.4, "highest_NQR_line_MHz": 20.0}, "H": {"Vzz_1e21_V_per_m2": 2.88, "asymmetry": 0.1, "isotope": "2H", "quadrupole_coupling_size_MHz": 0.199, "highest_NQR_line_MHz": 0.154}, "S": {"Vzz_1e21_V_per_m2": -1.17, "asymmetry": 0.91, "isotope": "33S", "quadrupole_coupling_size_MHz": 1.96, "highest_NQR_line_MHz": 1.11}, "O1": {"Vzz_1e21_V_per_m2": -9.03, "asymmetry": 0.91, "isotope": "17O", "quadrupole_coupling_size_MHz": 5.59, "highest_NQR_line_MHz": 1.5}, "O2": {"Vzz_1e21_V_per_m2": -9.16, "asymmetry": 0.69, "isotope": "17O", "quadrupole_coupling_size_MHz": 5.67, "highest_NQR_line_MHz": 1.58}, "O3": {"Vzz_1e21_V_per_m2": -10.2, "asymmetry": 0.27, "isotope": "17O", "quadrupole_coupling_size_MHz": 6.29, "highest_NQR_line_MHz": 1.86}, "O4": {"Vzz_1e21_V_per_m2": 13.4, "asymmetry": 0.09, "isotope": "17O", "quadrupole_coupling_size_MHz": 8.28, "highest_NQR_line_MHz": 2.48}, "O5": {"Vzz_1e21_V_per_m2": 14.0, "asymmetry": 0.17, "isotope": "17O", "quadrupole_coupling_size_MHz": 8.69, "highest_NQR_line_MHz": 2.59}, "O6": {"Vzz_1e21_V_per_m2": 13.8, "asymmetry": 0.09, "isotope": "17O", "quadrupole_coupling_size_MHz": 8.55, "highest_NQR_line_MHz": 2.56}, "O7": {"Vzz_1e21_V_per_m2": 13.7, "asymmetry": 0.21, "isotope": "17O", "quadrupole_coupling_size_MHz": 8.48, "highest_NQR_line_MHz": 2.52}}}, "structure": {"cell": {"a": 6.106, "b": 11.285, "c": 13.042}, "sites": [["Hg", "4d", 0.0267, 0.1726, 0.25], ["Hg", "4d", 0.2959, 0.9221, 0.25], ["Co", "8e", 0.4775, 0.6694, 0.1257], ["H", "8e", 0.1922, 0.6914, 0.5296], ["S", "8e", 0.2325, 0.0884, 0.578], ["O", "4c", 0.7046, 0.25, 0], ["O", "4d", 0.2827, 0.7378, 0.25], ["O", "4d", 0.3357, 0.1034, 0.25], ["O", "8e", 0.0077, 0.13, 0.5964], ["O", "8e", 0.253, 0.5336, 0.1192], ["O", "8e", 0.2871, 0.0914, 0.0323], ["O", "8e", 0.3871, 0.1649, 0.6364]], "relaxed_in": "r²SCAN+U (U = 2.3 eV on Co)", "starting_structure": "a measured one from the Crystallography Open Database"}, "ground_state": {"method": "r²SCAN+U", "program": "dft", "energy_above_hull_meV_per_atom": 0, "magnetic_order": "antiferromagnetic"}, "notes_on_the_results": {"notes": ["We haven't compared a gradient at Hg1 and Hg2 with measurement, so the known error doesn't cover it.", "Where the asymmetry is near 1, Vzz's sign and axis say little.", "The remaining notes are on the crystal's structure and ground state.", "The electrons with a U may settle in several states, and this is the lowest that a search found in this cell."]}, "run_times": {"this_property": ["r²SCAN+U single point with electric field gradients (152 atoms, 36 k-points, spin-polarised): 11 min on 16 vCPUs (Intel Xeon)."]}}